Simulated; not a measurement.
{"formula": "YSn5", "space_group": "Pmmn", "property": "electric field gradients and quadrupole couplings", "method": {"name": "r²SCAN", "program": "dft", "known_error": "In our tests on 74 crystals, 83 quadrupole couplings of various elements lay typically 10% from the measured ones, and within 25% four times in five, though small ones can be far off."}, "notes": ["The gradients are for atoms at rest. Vzz is the tensor's principal value of largest size. A site's number counts its element's sites in the structure's order.", "Spin–orbit coupling is left out, which can move the gradients at and beside Sn. In our tests it moved some heavy elements' by next to nothing, and Bi's in Bi₂Se₃ by over half.", "The remaining notes are on the crystal's structure and ground state.", "r²SCAN puts grey tin, the reference for Sn, about 0.1 eV per atom too far below white tin, the metal (against the real difference in Mehl et al., arXiv:2010.07168). So a metal's formation energy can be about 0.1 eV too high for each Sn atom, as our fit to measured intermetallics also finds, with a wide scatter. That changes its energy above the hull only where elemental Sn is a competing phase."], "caution": "Some of these results are doubtful; see the notes after them.", "values": {"sites": {"Y": {"Vzz_1e21_V_per_m2": 1.99, "asymmetry": 0.99}, "Sn1": {"Vzz_1e21_V_per_m2": -18.9, "asymmetry": 0.39, "Vzz_axis": "along c (towards a neighbouring Y)"}, "Sn2": {"Vzz_1e21_V_per_m2": 11.1, "asymmetry": 0.72, "Vzz_axis": "towards a neighbouring Sn"}, "Sn3": {"Vzz_1e21_V_per_m2": 8.81, "asymmetry": 0.53, "Vzz_axis": "at 47° to its shortest bond (to Sn)"}}}, "structure": {"origin_choice": 2, "cell": {"a": 4.254, "b": 11.328, "c": 6.569}, "sites": [["Y", "2a", 0.25, 0.25, 0.0965], ["Sn", "2a", 0.25, 0.25, 0.6128], ["Sn", "4e", 0.25, 0.5659, 0.1426], ["Sn", "4e", 0.25, 0.604, 0.62]], "relaxed_in": "r²SCAN", "starting_structure": "a calculated one from the Alexandria database"}, "ground_state": {"method": "r²SCAN", "program": "dft", "energy_above_hull_meV_per_atom": 132, "magnetic_order": "none"}, "notes_on_the_results": {"notes": ["By Löwdin's projections, Sn1's p orbital along the axis of Vzz holds 0.98 electrons, and the two across it 0.75 each on average; Sn2's p orbital along the axis of Vzz holds 0.73 electrons, and the two across it 0.89 each on average; Sn3's p orbital along the axis of Vzz holds 0.74 electrons, and the two across it 0.86 each on average. These counts move charge from anions to cations, so they compare only between sites with like neighbours, and to about 0.03 electron. In our tests such counts followed large changes of a gradient, but not always those of about 10%.", "At Y, a coarser mesh of k-points may change the gradient by up to a quarter, or by 0.04 × 10²¹ V/m² where it is small.", "Where the asymmetry is near 1, Vzz's sign and axis say little."]}, "run_times": {"this_property": ["r²SCAN single point with electric field gradients, 2 runs (12 atoms): 9 s (560 k-points) and 13 s (288 k-points) on 16 vCPUs.", "r²SCAN single point (12 atoms, 288 k-points): 19 s on 16 vCPUs (Intel Xeon).", "Together these used 11 vCPU-minutes."]}}